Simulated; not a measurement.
{"formula": "BaRh2GeP", "space_group": "I4mm", "property": "relaxed structure and formation energy", "method": {"name": "r²SCAN", "program": "dft", "known_error": "On compounds other than oxides and halides in our tests, it missed measured formation enthalpies by 0.06 eV per atom and volumes by 1.6% on average. Its competing phases and elements may have used any of our builds. Put on one zero, their energies agreed within 0.13 meV per atom in nine of ten, but about one magnetic run in fifty ended in another state."}, "notes": ["A learned potential took the relaxation's first steps, and DFT finished it. No distortion of lower symmetry was looked for, except any that an order of spins or orbitals brings, so the crystal may be unstable against one.", "The hull is built from a list of measured and predicted phases of these elements, in the same method. Most of those were relaxed by a learned potential and then loosely by DFT, which in a few left the potential's cell as it was.", "In our tests the cohesive energies of 22 transition metals missed by 0.4 eV per atom on average, and a compound carries its elements' errors in proportion.", "The states at the Fermi level are averaged over about 0.1 eV.", "Our list of phases has no other structure of this formula, so none was compared."], "values": {"formation_energy_eV_per_atom": -0.992, "energy_above_hull_meV_per_atom": 0, "cohesive_energy_eV_per_atom": 5.03, "band_gap_eV": 0.0, "states_at_fermi_level_per_eV_per_atom": 0.39, "unenhanced_sommerfeld_coefficient_mJ_per_K2_per_mol_of_atoms": 0.92, "density_g_per_cm3": 7.12, "volume_Å3_per_atom": 20.85, "magnetic_order": "none", "dimensions_of_bonding": 3, "is_polar": true, "nearest_neighbours_Å": {"Rh–P": 2.31, "Rh–Ge": 2.46, "Ba–P": 3.43}, "neighbours": {"Ba": "4 P at 3.43 Å and 4 Ge at 3.47 Å", "Rh": "2 P at 2.31 Å, 2 Ge at 2.46 Å and 4 Rh at 2.84 Å", "Ge": "4 Rh at 2.46 Å and 4 Ba at 3.47 Å", "P": "4 Rh at 2.31 Å and 4 Ba at 3.43 Å [PRh₄Ba₄ square antiprism]"}, "shortest_distances_of_other_pairs_Å": {"Ba–Rh": 3.66}, "lowest_mixture_of_other_formulas": [{"formula": "BaRh2Ge2", "space_group": "I4/mmm", "share_of_atoms": 0.5, "formation_energy_eV_per_atom": -0.824, "structure_is_from": "the Materials Project"}, {"formula": "BaRh2P2", "space_group": "I4/mmm", "share_of_atoms": 0.5, "formation_energy_eV_per_atom": -1.1, "structure_is_from": "the Materials Project"}], "energy_above_that_mixture_meV_per_atom": -30}, "structure": {"cell": {"a": 4.014, "c": 12.941}, "sites": [["Ba", "2a", 0, 0, 0], ["Rh", "4b", 0, 0.5, 0.2368], ["Ge", "2a", 0, 0, 0.3461], ["P", "2a", 0, 0, 0.6482]], "relaxed_in": "r²SCAN", "before_relaxation": {"source": "a calculated one from the Open Quantum Materials Database", "space_group": "I4mm", "cell": {"a": 4.056, "c": 12.854}, "sites": [["Ba", "2a", 0, 0, 0], ["Rh", "4b", 0, 0.5, 0.237], ["Ge", "2a", 0, 0, 0.3485], ["P", "2a", 0, 0, 0.6466]]}}, "notes_on_the_results": {"notes": ["Through its 4 P, Ba shares edges with 4 Ba, and corners with 4 Ba (Ba–P–Ba 112°). That count leaves out Rh and Ge.", "The formation energy is relative to bcc Ba, fcc Rh, diamond Ge and black P (measured enthalpies usually start from red P or else from white P, which lies higher).", "The relaxed crystal is itself among the listed phases, one from OQMD.", "No lower state came from starting with parallel spins."]}, "run_times": {"relaxation_and_ground_state": ["The learned potential PET-MAD, first guess at the structure, which DFT may not use (5 atoms): 18 s on 4 vCPUs (Intel Xeon).", "r²SCAN single point, 5 runs (5 atoms): from 5 s (100 k-points, spin-polarised) to 10 s (288 k-points, spin-polarised, light settings) on 4 vCPUs (AMD EPYC), summing to 41 s.", "r²SCAN relaxation (5 atoms, 400 k-points, 6 steps): 16 s on 4 vCPUs (AMD EPYC).", "r²SCAN single point with band energies (5 atoms, 400 k-points, bands at 184 k-points): 23 s on 4 vCPUs (AMD EPYC).", "Together these used 6.5 vCPU-minutes."]}}